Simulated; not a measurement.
{"subject": "A step of wet etching: the Si–Si bond of Si(SiH₃)₂(OH)–SiH₃, attacked in water by HO₂⁻, as an oxidant, with 6 further water molecules", "context": "The cluster is a free molecule that stands for one site of silicon, with no lattice to hold it. The etchant is met in the SC-1 clean. Clusters and etchants are crossed systematically, so this needn't be a workable etch, and one step's rate isn't a film's etch rate.", "cluster_smiles": "O[Si:1]([SiH3])([SiH3])[SiH3:2]", "etchant_smiles": "[O-:3][OH:4]", "numbered_atoms": "1 is the centre, 2 leaves it, and 3 or an atom like it attacks, and parts from 4. Protons on N, O, S and halogens are free to move, so the names are of the starting forms.", "total_charge": -1, "method": {"search": "A learned potential (OrbMol-v2), with a correction for the solvent that we fitted to DFT, searched at random for the complexes, intermediates and saddles, with protons passing directly or by way of the other molecules. It kept only paths on which the named etchant breaks the named bond, though a water may bind the centre too, and which leave the cluster's other bonds whole. So an attack by another of the molecules, on another bond or on a capping group may be faster. Most of that search ran on a quicker network that we taught to copy the potential, which then refined the lowest. All structures are closed shells, so no path by way of radicals, or of the solid's own electrons and holes, was searched.", "structures_and_vibrations": "B3LYP-D4 in PySCF, in a C-PCM continuum of water with SMD's radii (but at least 2 Å for metals), then converged the lowest candidates, followed each saddle downhill to both its ends by relaxations in short steps, and gave the vibrations, by differences of its forces. Its basis is def2-SVP on H to F, and def2-TZVP on heavier atoms without the main groups' f functions, with diffuse functions on N, chalcogens and halogens. Every structure, vibration and energy here is from DFT or beyond. ", "energies": "Final energies are single points by PySCF, in the def2-TZVPD basis with density fitting, in SMD's continuum of water at 25 °C, with SMD18's radii for Br and I and at least 2 Å for each metal. Elements past Kr have def2's scalar-relativistic core potentials, and there is no other relativity, no spin–orbit coupling and no counterpoise correction. The second continuum is C-PCM, with 1.2 times the van der Waals radii (1.32 Å for H, and at least 2.4 Å for metals) and no surface tensions. The values in a vacuum are on the same structures. There most ions with two or more negative charges don't bind their last electrons, which only the basis holds in. CCSD(T) is a composite estimate of its basis limit in a vacuum, with ωB97M-V's solvation energy added: Hartree–Fock in quadruple zeta, MP2's correlation extrapolated from triple and quadruple zeta (both by PySCF), and Psi4's DLPNO-CCSD(T) less its local MP2 in triple zeta, with its normal cut-offs, but for a tight one on pairs and looser ones on triples. The bases are jun-cc-pV(n+d)Z for H, B to F and Al to Cl, cc-pwCVnZ for the d block, and aug-cc-pwCVnZ less its highest diffuse shell for the heavier p block, with core potentials from Cu on. The d block's outer cores and the heavier p block's d shells are correlated, and other cores are frozen. On 14 small reactions of ours, the local approximation was 0.014 eV (0.6% of their mean size) from canonical CCSD(T) on average, and at most 0.04 eV (3%), and bound every complex a little too weakly.", "charges_and_bond_orders": "Charges, Wiberg's bond orders (both in intrinsic atomic orbitals) and frontier levels are ωB97M-V's in SMD. Atoms are numbered by their lines in that point's own structure, and angles are in degrees.", "free_energies": "A free energy adds to each method's energy the zero-point and thermal terms of a rigid rotor and harmonic oscillator, with Grimme's free-rotor entropy for soft modes, at 1 mol/L. Each state is the lowest arrangement that was found for it, with no symmetry number or entropy of conformers, so values are for one bond. Changes of conformer and of hydrogen bonds, the moves of protons away from an intermediate's centre or within the reactants' and products' complexes, and a metal's uptake of water are all taken to be fast.", "barriers_and_rates": "The barrier is the largest rise in free energy along the path, from the separate reactants, their complex, or any intermediate that is reached before that rise's top. B3LYP-D4, with estimated thermal terms, judges which minima off the path are so reached. But where such a minimum seemed deep enough to raise the barrier, and its way in lay within about 30 kJ/mol of that top, ωB97M-V at 25 °C settles it for all methods. Every method's barrier is along the path that is lowest by ωB97M-V, which needn't be its own lowest. Rates are Eyring's, with no tunnelling or recrossing. The continuum is that of pure water at 25 °C at every temperature, which is a rough stand-in for a hot or concentrated bath, and its own entropy is counted in the energy. Bringing molecules together costs a gas's entropy here, so a barrier from the separate reactants probably grows too fast with temperature, by roughly 15 kJ/mol in 100 K, and these rates give no reliable activation energy."}, "known_errors": "These calculations missed their check against measurements, in every method. On 31 measured rates of molecules in water, ωB97M-V's barriers are 13 kJ/mol (17%) off on average, which is over a hundredfold in rate. It orders 49 of 53 clearly different pairs of molecules' rates rightly, but its differences are about as far off as the measured ones are large. Against 19 etch rates of Si, Ge and their compounds, each taken as one site's barrier, it's 27 kJ/mol (30%) off, and orders only 16 of 21 clear pairs rightly, so it doesn't predict selectivities. Its 22 activation energies are 30 kJ/mol (51%) too low on average. No molecule tested an oxidation, fluoride's attack on Si, or any bond of Si or Ge but Si–O, and nothing tested HfO₂, ZrO₂, a low-k film or any III–V compound but AlN. For Si–Si and Si–H bonds, ωB97M-V's barriers are 4 kJ/mol (5%) off on average against five etch rates of silicon, in baths with no oxidant. In our oxidations by peroxides, ωB97M-V is on average 14 kJ/mol (about 12% of the barrier) above CCSD(T) at 100 highest saddles whose O–O is over 1.7 Å, by up to 49, but on average level with it at 292 shorter ones. So a barrier with a long O–O is probably too high, and its choice between two mechanisms with unlike O–O lengths is unreliable. The products' complex is the lowest oxidised form that was found, which may lie further steps beyond the last saddle. In our own tests, three new searches in place of the one, with an earlier and less thorough way of following them up, moved 102 barriers by 4 kJ/mol (6%) on average, 13 of them by over 10, and by at most 26. Converging and vibrating the structures again in a triple-zeta basis on every atom moved 21 smaller cases' barriers by 1.2 kJ/mol (1.4%) on average, and by at most 4. The forces leave out the grid's response. Adding it, on a finer grid, moved 34 structures' free energies by 0.3 kJ/mol on average (0.4% of a typical barrier), and by at most 3.", "separate_reactants": {"about": "The zero of every level is the cluster alone at 1 mol/L, and the etchant together with its waters at 1 mol/L, each in the continuum. The etchant's waters are arranged as in a further search, for forms with fewer hydrogen bonds, whose softer vibrations lower the free energy. ", "cluster": {"centre": "Si2", "centre's_charge": 0.52, "centre's_neighbours": [{"atoms": "Si2–Si5", "group": "SiH₃, which leaves", "length_ang": 2.355, "bond_order": 0.95, "charge": 0.36}, {"atoms": "Si2–O1", "group": "OH", "length_ang": 1.682, "bond_order": 0.74, "charge": -0.9, "hydrogen_bonds_accepted": 0, "angle_from_the_leaving_atom": 111}, {"atoms": "Si2–Si3", "group": "SiH₃", "length_ang": 2.348, "bond_order": 0.97, "charge": 0.39, "angle_from_the_leaving_atom": 110}, {"atoms": "Si2–Si4", "group": "SiH₃", "length_ang": 2.355, "bond_order": 0.95, "charge": 0.36, "angle_from_the_leaving_atom": 109}], "highest_filled_eV": -9.275, "lowest_empty_eV": 0.667}, "etchant_with_its_waters": {"molecules": "HO₂⁻ + 6 H₂O", "highest_filled_eV": -8.924}}, "mechanism": "oxidation in several steps", "lowest_path_found": [{"point": "the reactants' complex", "molecules": "Si₄H₉O⁻ + H₂O₂ + 6 H₂O", "free_energy_at_25_C_kJ_per_mol": {"ωB97M-V": 1.6, "PBE0-D3(BJ)": -8.2, "r²SCAN-D4": -7.6, "LC-ωPBE-D3(BJ)": 4.1, "ωB97M-V in C-PCM": -12.9}, "energy_without_thermal_terms_by_ωB97M-V_kJ_per_mol": -74.7, "centre": "Si2", "centre's_charge": 0.56, "centre's_neighbours": [{"atoms": "Si2–Si5", "group": "SiH₃, which leaves", "length_ang": 2.358, "bond_order": 0.94, "charge": 0.33}, {"atoms": "Si2–O1", "group": "O", "length_ang": 1.625, "bond_order": 0.87, "charge": -1.0, "hydrogen_bonds_accepted": 3, "angle_from_the_leaving_atom": 112}, {"atoms": "Si2–Si3", "group": "SiH₃", "length_ang": 2.36, "bond_order": 0.94, "charge": 0.33, "angle_from_the_leaving_atom": 107}, {"atoms": "Si2–Si4", "group": "SiH₃", "length_ang": 2.361, "bond_order": 0.93, "charge": 0.32, "angle_from_the_leaving_atom": 107}]}, {"point": "saddle 1", "what": "Between the two ends of its descents, Si2–O7 forms.", "unstable_mode_per_cm": "99i", "that_mode_mostly_changes": ["Si2–O7"], "free_energy_at_25_C_kJ_per_mol": {"ωB97M-V": 34.8, "PBE0-D3(BJ)": 37.0, "r²SCAN-D4": 31.4, "LC-ωPBE-D3(BJ)": 46.0, "ωB97M-V in C-PCM": 20.6}, "energy_without_thermal_terms_by_ωB97M-V_kJ_per_mol": -49.3, "centre": "Si2", "centre's_charge": 0.62, "centre's_neighbours": [{"atoms": "Si2–Si5", "group": "SiH₃, which leaves", "length_ang": 2.35, "bond_order": 0.93, "charge": 0.34}, {"atoms": "Si2–O1", "group": "OH", "length_ang": 1.684, "bond_order": 0.73, "charge": -0.92, "hydrogen_bonds_accepted": 0, "angle_from_the_leaving_atom": 118}, {"atoms": "Si2–Si3", "group": "SiH₃", "length_ang": 2.391, "bond_order": 0.88, "charge": 0.27, "angle_from_the_leaving_atom": 102}, {"atoms": "Si2–Si4", "group": "SiH₃", "length_ang": 2.354, "bond_order": 0.93, "charge": 0.32, "angle_from_the_leaving_atom": 112}, {"atoms": "Si2–O7", "group": "O(O)", "length_ang": 2.285, "bond_order": 0.19, "charge": -0.53, "hydrogen_bonds_accepted": 2, "angle_from_the_leaving_atom": 82}]}, {"point": "intermediate 1", "what": "an adduct", "molecules": "Si₄H₁₁O₃⁻ + 6 H₂O", "free_energy_at_25_C_kJ_per_mol": {"ωB97M-V": 15.7, "PBE0-D3(BJ)": 19.7, "r²SCAN-D4": 12.1, "LC-ωPBE-D3(BJ)": 30.3, "ωB97M-V in C-PCM": 2.1}, "energy_without_thermal_terms_by_ωB97M-V_kJ_per_mol": -67.3, "centre": "Si2", "centre's_charge": 0.7, "centre's_neighbours": [{"atoms": "Si2–Si5", "group": "SiH₃, which leaves", "length_ang": 2.351, "bond_order": 0.93, "charge": 0.32}, {"atoms": "Si2–O1", "group": "OH", "length_ang": 1.72, "bond_order": 0.65, "charge": -0.88, "hydrogen_bonds_accepted": 1, "angle_from_the_leaving_atom": 118}, {"atoms": "Si2–Si3", "group": "SiH₃", "length_ang": 2.458, "bond_order": 0.78, "charge": 0.19, "angle_from_the_leaving_atom": 94}, {"atoms": "Si2–Si4", "group": "SiH₃", "length_ang": 2.374, "bond_order": 0.89, "charge": 0.29, "angle_from_the_leaving_atom": 113}, {"atoms": "Si2–O7", "group": "O(O)", "length_ang": 1.886, "bond_order": 0.4, "charge": -0.53, "hydrogen_bonds_accepted": 2, "angle_from_the_leaving_atom": 96}]}, {"point": "saddle 2", "what": "Between the two ends of its descents, Si5–O6 forms, Si2–Si5 breaks, O6–O7 breaks and H14 moves from O1 to O7.", "unstable_mode_per_cm": "168i", "that_mode_mostly_changes": ["O6–O7", "Si5–O6"], "free_energy_at_25_C_kJ_per_mol": {"ωB97M-V": 27.8, "PBE0-D3(BJ)": 21.5, "r²SCAN-D4": 5.4, "LC-ωPBE-D3(BJ)": 49.5, "ωB97M-V in C-PCM": 12.6}, "energy_without_thermal_terms_by_ωB97M-V_kJ_per_mol": -45.6, "centre": "Si2", "centre's_charge": 0.79, "centre's_neighbours": [{"atoms": "Si2–Si5", "group": "SiH₃, which leaves", "length_ang": 2.503, "bond_order": 0.67, "charge": 0.23}, {"atoms": "Si2–O1", "group": "OH", "length_ang": 1.748, "bond_order": 0.56, "charge": -0.91, "hydrogen_bonds_accepted": 1, "angle_from_the_leaving_atom": 160}, {"atoms": "Si2–Si3", "group": "SiH₃", "length_ang": 2.375, "bond_order": 0.89, "charge": 0.27, "angle_from_the_leaving_atom": 90}, {"atoms": "Si2–Si4", "group": "SiH₃", "length_ang": 2.352, "bond_order": 0.91, "charge": 0.29, "angle_from_the_leaving_atom": 94}, {"atoms": "Si2–O6", "group": "O(O)", "length_ang": 1.749, "bond_order": 0.6, "charge": -0.57, "hydrogen_bonds_accepted": 0, "angle_from_the_leaving_atom": 70}], "other_changing_bonds": [{"atoms": "Si5–O6", "length_ang": 2.52, "bond_order": 0.13}, {"atoms": "O6–O7", "length_ang": 1.559, "bond_order": 0.86}]}, {"point": "the products' complex", "molecules": "Si₄H₉O₂⁻ + 7 H₂O", "free_energy_at_25_C_kJ_per_mol": {"ωB97M-V": -515.4, "PBE0-D3(BJ)": -494.7, "r²SCAN-D4": -506.1, "LC-ωPBE-D3(BJ)": -502.4, "ωB97M-V in C-PCM": -524.9}, "energy_without_thermal_terms_by_ωB97M-V_kJ_per_mol": -596.4, "centre": "Si2", "centre's_charge": 1.08, "centre's_neighbours": [{"atoms": "Si2–Si5", "group": "SiH₃(O), which leaves", "length_ang": 3.127, "bond_order": 0, "charge": 1.01}, {"atoms": "Si2–O1", "group": "O", "length_ang": 1.602, "bond_order": 0.94, "charge": -1.01, "hydrogen_bonds_accepted": 3}, {"atoms": "Si2–Si3", "group": "SiH₃", "length_ang": 2.36, "bond_order": 0.9, "charge": 0.29}, {"atoms": "Si2–Si4", "group": "SiH₃", "length_ang": 2.369, "bond_order": 0.9, "charge": 0.27}, {"atoms": "Si2–O6", "group": "O(Si)", "length_ang": 1.686, "bond_order": 0.65, "charge": -1.0, "hydrogen_bonds_accepted": 1}]}], "barrier": {"at_25_C_kJ_per_mol": {"ωB97M-V": 34.8, "PBE0-D3(BJ)": 45.2, "r²SCAN-D4": 39.0, "LC-ωPBE-D3(BJ)": 49.5, "ωB97M-V in C-PCM": 33.5}, "range_over_the_methods_kJ_per_mol": 16.0, "that_range_as_percent_of_ωB97M-V's_barrier": 46, "by_ωB97M-V_it_runs": "from the separate reactants to saddle 1", "its_parts_by_ωB97M-V_kJ_per_mol": {"energy_in_a_vacuum": -173.6, "the_continuum": 124.3, "zero_point_energy": 18.6, "thermal_enthalpy": -7.5, "minus_T_times_entropy": 72.9}, "the_same_rise_by_the_structures'_B3LYP-D4_kJ_per_mol": 45.5}, "rates": [{"celsius": 25, "barrier_by_ωB97M-V_kJ_per_mol": 34.8, "log10_of_the_rate_per_second_with_1_mol_per_L_of_etchant": {"ωB97M-V": 6.7, "PBE0-D3(BJ)": 4.9, "r²SCAN-D4": 6.0, "LC-ωPBE-D3(BJ)": 4.1, "ωB97M-V in C-PCM": 6.9}, "log10_of_the_dilute_rate_constant_from_the_separate_reactants_by_ωB97M-V_L_per_mol_s": 6.7}, {"celsius": 80, "barrier_by_ωB97M-V_kJ_per_mol": 47.6, "log10_of_the_rate_per_second_with_1_mol_per_L_of_etchant": {"ωB97M-V": 5.8, "PBE0-D3(BJ)": 5.5, "r²SCAN-D4": 6.3, "LC-ωPBE-D3(BJ)": 3.8, "ωB97M-V in C-PCM": 7.8}}], "net_reaction": {"about": "That bond's reaction with the neutral reagent, between separate molecules in the continuum with no explicit water, each at 1 mol/L but for water, which is pure. The path's own products may differ from these, as by taking up water. Against eight measured equilibria, ωB97M-V's net reactions are 28 kJ/mol (109%) too favourable for the four in which HF replaces a borate's OH, and 6 (47%) off on average for the rest.", "smiles": "OO + O[Si]([SiH3])([SiH3])[SiH3] >> O + O[Si]([SiH3])([SiH3])O[SiH3]", "free_energy_at_25_C_kJ_per_mol": {"ωB97M-V": -517.2, "PBE0-D3(BJ)": -489.3, "r²SCAN-D4": -503.6, "LC-ωPBE-D3(BJ)": -505.8, "CCSD(T)": -525.8, "ωB97M-V in C-PCM": -519.5}, "energy_without_thermal_terms_by_ωB97M-V_kJ_per_mol": -532.8}, "other_saddles_or_held_points": {"about": "These are the structures' own B3LYP-D4 energies, with no thermal terms, above the reactants' complex. None is on the paths above.", "list": [{"between": ["the reactants' complex", "an intermediate with the bond whole"], "is_a_saddle": true, "energy_kJ_per_mol": 44.1, "changing_bonds_ang": ["Si–O 2.76"]}, {"between": ["the products' complex", "an intermediate with the bond whole"], "is_a_saddle": true, "energy_kJ_per_mol": 54.3, "changing_bonds_ang": ["Si–Si 2.44", "Si–O 2.70", "O–O 1.66"]}]}, "starts_in_the_search": 8460, "series": ["Si–SiH₃, with OH or SiH₃ on the centre, in which what changes is the number of SiH₃ groups on the centre", "Si(OH)–SiH₃, with SiH₃ or GeH₃ on the centre, in which what changes is the number of GeH₃ groups on the centre", "M(OH) with three M′H₃ groups, one of which leaves, in which what changes is the elements M and M′", "Si(SiH₃)(OH)R–SiH₃, in which what changes is the group R on the centre", "Si(SiH₃)₂(OH)–SiH₃ with each etchant"], "structures_ang": {"the separate cluster": ["O 1.769 0.957 -0.796", "Si 0.400 0.199 -0.180", "Si 0.738 -2.098 -0.523", "Si 0.139 0.630 2.121", "Si -1.545 0.896 -1.312", "H 1.812 1.925 -0.749", "H 1.955 -2.570 0.191", "H -0.440 -2.839 0.001", "H 0.890 -2.403 -1.970", "H 1.317 0.153 2.893", "H -0.026 2.088 2.373", "H -1.073 -0.075 2.619", "H -1.761 2.358 -1.143", "H -2.724 0.178 -0.758", "H -1.449 0.602 -2.767"], "the reactants' complex": ["O 0.368 0.825 -0.372", "Si -0.678 2.047 -0.602", "Si -1.330 2.267 -2.859", "Si -2.662 1.750 0.644", "Si 0.236 4.123 0.045", "O -1.294 -1.671 -1.456", "O 0.107 -1.371 -1.628", "O 2.963 -1.419 1.379", "O 2.978 0.992 -0.040", "O 0.376 -0.449 1.968", "O 1.810 -3.206 -0.415", "O -1.349 -2.310 1.183", "O 0.037 -4.666 1.197", "H -1.354 -1.940 -0.499", "H -2.041 1.057 -3.357", "H -2.247 3.429 -3.035", "H -0.154 2.486 -3.749", "H -3.361 0.489 0.269", "H -2.391 1.685 2.108", "H -3.613 2.875 0.415", "H -0.756 5.221 -0.129", "H 0.653 4.116 1.476", "H 1.439 4.473 -0.763", "H 0.214 -0.465 -1.145", "H 2.613 -2.081 0.734", "H 3.077 -0.596 0.849", "H 3.396 0.983 -0.913", "H 1.990 0.980 -0.221", "H 1.272 -0.854 1.938", "H 0.349 0.085 1.123", "H 1.242 -3.779 0.148", "H 1.179 -2.589 -0.854", "H -0.728 -1.615 1.555", "H -2.200 -2.176 1.625", "H -0.534 -3.865 1.294", "H 0.392 -4.831 2.083"], "saddle 1": ["O 2.022 0.383 2.126", "Si 0.535 -0.369 2.368", "Si 0.767 -0.626 4.734", "Si -1.524 0.770 2.332", "Si 0.304 -2.600 1.667", "O 1.684 -0.134 -0.499", "O 0.369 0.032 0.125", "O -2.030 1.382 -2.537", "O -0.308 2.510 -0.615", "O -1.275 -1.101 -1.531", "O 1.753 1.884 -2.361", "O 0.248 -1.784 -3.680", "O 0.074 0.929 -4.352", "H 2.241 0.418 1.170", "H 2.012 -1.352 5.135", "H -0.367 -1.418 5.302", "H 0.786 0.658 5.503", "H -2.346 0.324 3.494", "H -1.321 2.240 2.484", "H -2.345 0.561 1.109", "H -1.020 -2.837 1.025", "H 1.354 -2.960 0.674", "H 0.414 -3.583 2.785", "H 1.714 0.577 -1.192", "H -1.552 1.924 -1.873", "H -1.928 0.467 -2.189", "H -0.358 3.138 0.120", "H -0.064 1.620 -0.224", "H -1.817 -1.750 -1.061", "H -0.645 -0.705 -0.838", "H 1.229 1.559 -3.134", "H 1.093 2.373 -1.824", "H 1.132 -2.008 -3.354", "H -0.294 -1.632 -2.864", "H -0.721 1.150 -3.813", "H 0.185 -0.040 -4.213"], "intermediate 1": ["O 1.745 0.454 1.627", "Si 0.479 -0.703 1.497", "Si 0.246 -0.539 3.939", "Si -1.844 -0.314 1.200", "Si 1.041 -2.985 1.526", "O 1.942 -0.554 -0.900", "O 0.566 -0.514 -0.378", "O -2.271 1.859 -2.613", "O -0.138 2.117 -0.930", "O -0.715 -2.122 -2.126", "O 1.549 1.112 -3.010", "O 0.626 3.004 1.619", "O -0.751 -0.056 -3.991", "H 2.238 0.519 0.787", "H 1.484 -0.935 4.688", "H -0.839 -1.377 4.545", "H -0.046 0.852 4.419", "H -2.577 -1.316 2.028", "H -2.202 1.025 1.754", "H -2.430 -0.372 -0.170", "H 0.019 -3.735 2.313", "H 1.139 -3.649 0.194", "H 2.346 -3.219 2.214", "H 1.860 0.024 -1.709", "H -1.561 2.063 -1.955", "H -2.389 2.676 -3.120", "H 0.037 2.582 -0.081", "H 0.068 1.173 -0.732", "H -0.093 -2.831 -2.349", "H -0.252 -1.584 -1.432", "H 0.773 0.682 -3.451", "H 1.131 1.778 -2.429", "H -0.107 3.001 2.254", "H 1.060 2.126 1.736", "H -1.358 0.597 -3.571", "H -0.777 -0.838 -3.391"], "saddle 2": ["O 1.681 1.476 0.991", "Si 1.387 0.591 -0.487", "Si 1.122 2.536 -1.824", "Si 3.493 -0.330 -0.982", "Si 0.201 -0.760 -2.230", "O 0.289 -0.535 0.278", "O 0.242 -0.563 1.836", "O -3.307 -1.800 0.271", "O -2.229 2.502 0.477", "O 0.376 -3.266 1.941", "O -1.337 -3.656 -0.160", "O -2.322 0.161 1.945", "O 0.066 3.581 1.491", "H 1.397 0.931 1.754", "H -0.320 2.877 -2.022", "H 1.677 2.303 -3.189", "H 1.768 3.783 -1.311", "H 3.624 -1.711 -0.426", "H 3.699 -0.452 -2.455", "H 4.661 0.438 -0.454", "H 0.694 -0.433 -3.611", "H -1.275 -0.521 -2.303", "H 0.342 -2.252 -2.152", "H -0.713 -0.279 1.961", "H -4.066 -2.286 0.625", "H -2.609 -2.487 0.114", "H -2.065 2.308 -0.458", "H -1.402 2.945 0.793", "H 0.024 -3.587 2.784", "H 0.331 -2.276 1.999", "H -0.828 -3.369 -0.936", "H -0.708 -3.559 0.600", "H -2.329 0.987 1.404", "H -2.714 -0.532 1.360", "H 0.726 2.861 1.301", "H 0.424 4.378 1.073"], "the products' complex": ["O -1.199 0.348 0.498", "Si -1.092 -0.120 -1.030", "Si -2.888 -1.529 -1.629", "Si -0.960 1.747 -2.480", "Si 1.468 -1.231 -2.440", "O 0.291 -1.047 -1.295", "O 2.623 1.561 -0.171", "O 1.065 -2.554 1.009", "O -0.563 -1.082 2.680", "O 3.133 -0.690 1.401", "O -3.591 0.873 1.577", "O 1.596 0.655 3.342", "O 0.430 2.200 1.323", "H -0.255 1.528 0.997", "H -3.003 -2.679 -0.688", "H -2.712 -2.088 -3.000", "H -4.188 -0.802 -1.612", "H -0.821 1.348 -3.910", "H -2.203 2.561 -2.367", "H 0.190 2.635 -2.150", "H 0.942 -1.987 -3.602", "H 1.933 0.102 -2.899", "H 2.588 -1.975 -1.822", "H 2.391 1.578 -1.111", "H 0.477 -2.146 1.691", "H 0.742 -2.156 0.177", "H -0.851 -0.575 1.871", "H 0.145 -0.516 3.059", "H 2.969 0.015 0.735", "H 2.456 -1.382 1.220", "H -3.640 0.295 2.352", "H 1.812 1.875 0.302", "H 2.220 0.173 2.751", "H 1.197 1.328 2.746", "H -2.702 0.673 1.172", "H 0.001 3.067 1.302"]}, "run_times": ["search by a learned potential (OrbMol-v2) plus a model of solvation (36 atoms): 1,038 s on 32 vCPUs (Intel Xeon).", "convergence of saddles, with the descents to their ends, by B3LYP-D4 in C-PCM water, in PySCF, 4 runs (36 atoms): 1,061 to 1,736 s each on 16 vCPUs (AMD EPYC, Intel Xeon).", "relaxation of the lowest candidates by B3LYP-D4 in C-PCM water, in PySCF, 3 runs (36 atoms): 579 to 643 s each on 16 vCPUs (AMD EPYC).", "vibrations by B3LYP-D4 in C-PCM water, in PySCF, 5 runs (36 atoms): 1,136 to 2,058 s each on 32 vCPUs (AMD EPYC, Intel Xeon).", "def2-TZVPD single points in PySCF, in four functionals in SMD water, and in ωB97M-V also in C-PCM and a vacuum, 7 runs (36 atoms): 846 to 2,035 s each on 8 vCPUs (AMD EPYC).", "search by a learned potential (OrbMol-v2) plus a model of solvation, 3 runs (15 to 21 atoms): 21 to 917 s each on 16 vCPUs (AMD EPYC).", "relaxation of the lowest candidates by B3LYP-D4 in C-PCM water, in PySCF, 5 runs (3 to 21 atoms): 17 to 841 s each on 4 vCPUs (AMD EPYC).", "vibrations by B3LYP-D4 in C-PCM water, in PySCF, 3 runs (15 to 21 atoms): 125 to 324 s each on 16 vCPUs (AMD EPYC, Intel Xeon).", "search by a learned potential (OrbMol-v2) plus a model of solvation, 2 runs (3 to 4 atoms): 10 to 60 s each on 4 vCPUs (AMD EPYC).", "vibrations by B3LYP-D4 in C-PCM water, in PySCF, 2 runs (3 to 4 atoms): 7 to 13 s each on 4 vCPUs (AMD EPYC).", "def2-TZVPD single points in PySCF, in four functionals in SMD water, and in ωB97M-V also in C-PCM and a vacuum, 5 runs (3 to 21 atoms): 18 to 374 s each on 4 vCPUs (AMD EPYC)."]}